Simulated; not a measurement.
{"formula": "LiCe2CuO2Te2", "space_group": "P-4m2", "property": "refractive index and optical absorption", "method": {"name": "r²SCAN by independent particles, moved to HSE06's gap, without excitons, local fields, phonons or spin–orbit coupling", "program": "dft", "known_error": "We have no test on magnets, and in our tests on 54 other crystals with direct gaps over 1.2 eV, it missed the refractive index measured below the gap by 3% on average."}, "notes": ["Spin–orbit coupling, which is left out, splits a partly filled f shell, and may change the gap and this spectrum markedly.", "The onsets share the error of HSE06's gap. We have no test on such magnets, and in our tests on 44 magnetic insulators of 3d metals HSE06 missed the measured gap by 0.7 eV on average.", "The remaining notes are on the crystal's structure and ground state.", "r²SCAN leaves the 4f electron of trivalent Ce at the Fermi level, which can make an insulator a metal. A partly filled 4f shell has several states in r²SCAN, and a calculation can end in one that is up to 0.1 eV per atom above the lowest.", "Beside the open 4f shell of trivalent Ce, Eu or Yb, the gap in r²SCAN usually opens at the 4f levels, and was 4 to 8 times too narrow in our tests on five oxides.", "r²SCAN can choose the wrong magnetic order, or give one to a crystal that really has none."], "caution": "Some of these results are doubtful; see the notes after them.", "values": {"refractive_index_at_long_wavelengths": 2.43, "electronic_permittivity": 5.91, "refractive_index_at_589_nm": 2.55, "refractive_index_at_589_nm_by_polarisation": {"across c": 2.57, "along c": 2.52}, "birefringence_at_long_wavelengths": 0.037, "birefringence_at_589_nm": 0.043, "abbe_number": null, "onset_of_direct_absorption_at_1_per_μm_eV": 2.77, "onset_above_band_gap_eV": 0.21, "onset_of_direct_absorption_at_10_per_μm_eV": 3.46, "direct_absorption_at_589_nm_per_μm": 0, "efficiency_of_an_ideal_solar_cell_0.5_μm_thick_by_direct_absorption_percent": 6.4}, "structure": {"cell": {"a": 4.166, "c": 9.414}, "sites": [["Li", "1a", 0, 0, 0], ["Ce", "2g", 0, 0.5, 0.3778], ["Cu", "1b", 0.5, 0.5, 0], ["O", "1c", 0.5, 0.5, 0.5], ["O", "1d", 0, 0, 0.5], ["Te", "2g", 0, 0.5, 0.8229]], "relaxed_in": "r²SCAN", "starting_structure": "a calculated one from the Open Quantum Materials Database"}, "ground_state": {"method": "r²SCAN", "program": "dft", "energy_above_hull_meV_per_atom": 9, "magnetic_order": "antiferromagnetic", "kind_of_order_is_decided_in_this_method": false}, "notes_on_the_results": {"notes": ["Every transition is moved up by 1.87 eV, which makes the least direct gap 2.62 eV, as in HSE06. The band gap in HSE06 is 2.57 eV, and without phonons nothing is absorbed between the two.", "The transition across r²SCAN's least direct gap is forbidden or nearly so: its Kane energy 2|p|²/m is under 0.01 eV. The first transition at that point whose mean Kane energy is 1 eV or more lies 2.26 eV higher.", "The polarisations' onsets lie close together: their spread, from where one reaches 1 per μm to where all do, is 0.06 eV.", "Up to 10 eV, the mean ε₂, smoothed by 0.1 eV, has peaks of 0.54 at 2.9 eV, 1.6 at 3.6 eV, 7.9 at 5.5 eV and 9.1 at 7.1 eV.", "The mean index rises by 0.1160 from 656 to 486 nm, for an Abbe number of 13.4, which doesn't count, since the crystal absorbs at or near those wavelengths.", "Sunlight (AM1.5G) offers 5.4 mA/cm² above the band gap of 2.57 eV, of which a film 500 nm thick on a mirror, with no reflection at its front, absorbs 3.1 by direct transitions. With only the radiative loss of a perfect absorber with that gap, a film's efficiency would be 6.4%. That is as uncertain as the absorption near the edge.", "The shift exceeds the gap that it corrects, so the strength of the absorption near the edge is uncertain. Where that absorption is strong, the index is uncertain too, even at long wavelengths. In a magnet one shift for all transitions is crude, and those within an ion's own shell, which colour many such crystals, are missing. Its magnetic order, with its orbitals, has less symmetry than the given structure, and so adds to any difference between polarisations. Domains, or warmth, would average that part out. If p, d or f levels of Te form a band edge, spin–orbit coupling mixes them, which can brighten a weak or forbidden transition, though not one that parity forbids. r²SCAN misplaces the f levels of Ce, so the transitions from or to them are unreliable.", "The remaining notes are on the crystal's structure and ground state.", "The magnetic order is undecided, since the states that were compared may fill their orbitals differently."]}, "run_times": {"this_property": ["HSE06 single point with band energies (32 atoms, 3×3×3 k-mesh, bands at 8 k-points, spin-polarised): 73 min on 32 vCPUs (Intel Xeon).", "r²SCAN single point with independent-particle optics, 2 runs (32 atoms, 64 k-points, spin-polarised): 9.7 min (1 k-point for the optics, 141 empty bands) and 1.7 h (221 empty bands, k·p interpolation between the k-points) on 16 vCPUs.", "Together these used 69 vCPU-hours."]}}